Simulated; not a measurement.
{"formula": "Sc6Rh2Ag", "space_group": "Immm", "property": "electric field gradients and quadrupole couplings", "method": {"name": "r²SCAN", "program": "dft", "known_error": "In our tests on 74 crystals, 83 quadrupole couplings of various elements lay typically 10% from the measured ones, and within 25% four times in five, though small ones can be far off."}, "notes": ["The gradients are for atoms at rest. Vzz is the tensor's principal value of largest size. A coupling is the size of eQVzz/h, for the isotope's tabulated quadrupole moment Q (Stone, IAEA, INDC(NDS)-0833, 2021). A site's number counts its element's sites in the structure's order."], "caution": "Some of these results are doubtful; see the notes after them.", "values": {"sites": {"Sc1": {"Vzz_1e21_V_per_m2": -1.52, "asymmetry": 0.23, "Vzz_axis": "towards a neighbouring Rh", "isotope": "45Sc", "quadrupole_coupling_size_MHz": 8.07, "highest_NQR_line_MHz": 1.72}, "Sc2": {"Vzz_1e21_V_per_m2": 2.62, "asymmetry": 0.5, "Vzz_axis": "along b", "isotope": "45Sc", "quadrupole_coupling_size_MHz": 13.9, "highest_NQR_line_MHz": 2.91}, "Sc3": {"Vzz_1e21_V_per_m2": -3.23, "asymmetry": 0.01, "Vzz_axis": "towards a neighbouring Rh", "isotope": "45Sc", "quadrupole_coupling_size_MHz": 17.2, "highest_NQR_line_MHz": 3.68}, "Rh1": {"Vzz_1e21_V_per_m2": 13.3, "asymmetry": 0.15}, "Rh2": {"Vzz_1e21_V_per_m2": 4.67, "asymmetry": 0.32}, "Ag1": {"Vzz_1e21_V_per_m2": -4.99, "asymmetry": 0.88}, "Ag2": {"Vzz_1e21_V_per_m2": 3.78, "asymmetry": 0.37}}}, "structure": {"cell": {"a": 8.767, "b": 8.794, "c": 9.658}, "sites": [["Sc", "8l", 0, 0.1988, 0.1708], ["Sc", "8m", 0.3017, 0, 0.2411], ["Sc", "8n", 0.3176, 0.2832, 0], ["Rh", "4e", 0.1664, 0, 0], ["Rh", "4i", 0, 0, 0.364], ["Ag", "2b", 0, 0.5, 0.5], ["Ag", "2d", 0.5, 0, 0.5]], "relaxed_in": "r²SCAN", "starting_structure": "a calculated one from the Alexandria database"}, "ground_state": {"method": "r²SCAN", "program": "dft", "energy_above_hull_meV_per_atom": 43, "magnetic_order": "none"}, "notes_on_the_results": {"notes": ["At Rh1, Rh2, Ag1 and Ag2, a coarser mesh of k-points may change the gradient by up to a quarter, or by 0.04 × 10²¹ V/m² where it is small.", "Where the asymmetry is near 1, Vzz's sign and axis say little."]}, "run_times": {"this_property": ["r²SCAN single point with electric field gradients, 2 runs (18 atoms): 10 s (256 k-points) and 12 s (500 k-points) on 16 vCPUs (AMD EPYC)."]}}